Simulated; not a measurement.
{"formula": "Hf6Co16Si7", "space_group": "Fm-3m", "property": "magnetic ground state among collinear orders", "method": {"name": "r²SCAN", "program": "dft", "known_error": "On metals of V to Ni other than oxides and halides in our tests, it told rightly whether a magnet has a net moment or is an antiferromagnet in 82 of 96, made strong magnets' net moments 14% too large on average, and gave moments to 13 of 22 that have no magnetic order. Its competing phases and elements may have used one too. Put on one zero, their energies agreed within 0.13 meV per atom in nine of ten, but about one magnetic run in fifty ended in another state."}, "notes": ["The moments are spins alone, and a site's is that within a sphere whose radius is about 0.4 of its atom's shortest bond.", "A label such as Co1 counts that element's sites, in the structure's order.", "The values with spin–orbit coupling rest on a further run, with no atom moved and the spins started along c. All the others leave it out.", "r²SCAN can give a metal moments that are too large, or that the real one lacks, and can choose the wrong order."], "caution": "Some of these results are doubtful; see the notes after them.", "values": {"magnetic_order": "antiferromagnetic", "kind_of_order_is_decided_in_this_method": true, "net_moment_μB_per_formula_unit": 0.0, "site_moments_μB": {"Co1": [0.74, -0.74], "Co2": [1.13, -1.13]}, "with_spin_orbit": {"sizes_of_spin_moments_μB": {"Co": {"from": 0.74, "to": 1.12}}}, "without_it_on_the_same_k_points": {"sizes_of_spin_moments_μB": {"Co": {"from": 0.74, "to": 1.12}}}, "list_of_orders": [{"order": "the ground state's order (spins opposed in none of the Co2–Co2 pairs at 2.47 Å, all of the Co1–Co1 pairs at 2.71 Å and all of the Co2–Co2 pairs at 3.90 Å)", "energy_meV_per_magnetic_atom": -24}, {"order": "spins opposed in none of the Co2–Co2 pairs at 2.47 Å, 2/3 of the Co1–Co1 pairs at 2.71 Å and 2/3 of the Co2–Co2 pairs at 3.90 Å", "energy_meV_per_magnetic_atom": -14.6}, {"order": "spins opposed in none of the Co2–Co2 pairs at 2.47 Å, 1/3 of the Co1–Co1 pairs at 2.71 Å and 1/3 of the Co2–Co2 pairs at 3.90 Å", "energy_meV_per_magnetic_atom": -6.4}, {"order": "parallel spins (0.7 μB on Co)", "energy_meV_per_magnetic_atom": 0}, {"order": "spins opposed in all of the Co2–Co2 pairs at 2.47 Å, all of the Co1–Co1 pairs at 2.71 Å and all of the Co2–Co2 pairs at 3.90 Å (0.5 to 0.8 μB on only half of the Co)", "energy_meV_per_magnetic_atom": 38}]}, "structure": {"cell": {"a": 11.3}, "sites": [["Hf", "24e", 0.293, 0, 0], ["Co", "32f", 0.1197, 0.1197, 0.1197], ["Co", "32f", 0.3272, 0.3272, 0.3272], ["Si", "4a", 0, 0, 0], ["Si", "24d", 0, 0.25, 0.25]], "relaxed_in": "r²SCAN", "starting_structure": "a calculated one from the Materials Project"}, "ground_state": {"method": "r²SCAN", "program": "dft", "energy_above_hull_meV_per_atom": 0}, "notes_on_the_results": {"notes": ["By their coarse meshes of k-points, the list's energies can be several meV off.", "Spins are parallel out to 2.49 Å, and opposed in all of the Co1–Co1 pairs at 2.71 Å and in none at 3.83 Å.", "This is the lowest state found from 53 collinear starts. The list's distances and energies, per Co, are from rougher runs with fewer k-points, on the structure relaxed from parallel spins. With the two compared states relaxed and with the full k-points, this state lies 24 meV per Co below parallel spins. The list leaves out further states, from +21 up."]}}